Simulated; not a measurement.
{"formula": "K3UCl6", "space_group": "P2_1/c", "property": "effective masses", "method": {"name": "r²SCAN+U without spin–orbit coupling or phonons, as the bare bands' conductivity masses, averaged over each edge's carriers at 300 K", "program": "The DFT code and BoltzTraP2 26.3.1"}, "notes": ["A carrier's mass is the harmonic mean over directions.", "The distance to the next band is the least at one k-point, among the states within 0.1 eV of the edge.", "A density-of-states mass is that of one band with both spins which would hold as many carriers.", "The moments are held in their order, which a real crystal may have lost at 300 K. Another order, even of nearly the same energy, can halve or double a heavy mass.", "Values are capped at 50 mₑ. A heavier mass is only rough, and the interpolation's noise can make it far too light.", "These masses can depend strongly on the U, and with the same U two codes differed by a quarter in one of our tests. Real carriers in such a crystal may hop as small polarons, which are left out.", "In reality an actinide's 5f bands are much changed by spin–orbit coupling and by correlation, which are left out, so the figures for any edge that is made of them are only a rough guide.", "Coordinates of k are in the reciprocal axes of the conventional cell.", "The remaining notes are on the crystal's structure and ground state.", "The ground state's moments on uranium are the spins alone, without the orbital moments that spin–orbit coupling brings. The real moments on uranium, and their order, may be quite different, or they may vanish.", "In our tests on UO₂, CeO₂ and CeF₃, the gap in r²SCAN+U was about 1 to 3 eV too narrow (against the measured gaps in Chen and Kaltsoyannis, J. Phys. Chem. C 126, 11426, 2022; Lukens et al., Chemical Science, 2023; and Itoh et al., Journal of Luminescence, 2009).", "With spin–orbit coupling a gap in r²SCAN+U is usually too narrow, so it needn't be nearer the real one than the gap without.", "r²SCAN+U can choose the wrong magnetic order, or give one to a crystal that really has none."], "caution": "Some of these results are doubtful; see the notes after them.", "values": {"electron_mass_mₑ": 43, "electron_masses_by_direction_mₑ": {"at 13° from the normal to the ab plane": 36, "along b": 46, "at 13° from a": 50}, "electron_density_of_states_mass_mₑ": 11, "effective_density_of_conduction_states_at_300_K_per_cm3": 9.3e+20, "conduction_bottom_at": "zone-boundary point k = (0.5, 0, 0)", "distance_to_the_next_conduction_band_of_its_spin_eV": 0.0, "distance_to_the_conduction_bottom_of_the_other_spin_eV": 0.09, "hole_mass_mₑ": "over 50", "hole_masses_by_direction_mₑ": {"at 14° from the normal to the bc plane": "over 50", "along b": "over 50", "at 14° from c": "over 50"}, "hole_density_of_states_mass_mₑ": 35, "effective_density_of_valence_states_at_300_K_per_cm3": 5.3e+21, "valence_top_at": "zone-boundary point k = (0.5, 0, 0)", "distance_to_the_next_valence_band_of_its_spin_eV": 0.0, "distance_to_the_valence_top_of_the_other_spin_eV": "over 3"}, "structure": {"cell": {"a": 7.494, "b": 8.048, "c": 12.875, "beta": 123.13}, "sites": [["K", "2a", 0, 0, 0], ["K", "4e", 0.2096, 0.0772, 0.7395], ["U", "2d", 0.5, 0, 0.5], ["Cl", "4e", 0.1424, 0.1795, 0.4416], ["Cl", "4e", 0.2464, 0.7161, 0.4173], ["Cl", "4e", 0.4035, 0.0665, 0.2632]], "relaxed_in": "r²SCAN+U (U = 1 eV on uranium)", "starting_structure": "a calculated one from the Alexandria database"}, "ground_state": {"method": "r²SCAN+U", "program": "dft", "energy_above_hull_meV_per_atom": 25, "magnetic_order": "ferromagnetic", "kind_of_order_is_decided_in_this_method": false}, "notes_on_the_results": {"notes": ["Holes, whose edge lies at the zone-boundary point k = (0.5, 0, 0): 530 mₑ at 14° from the normal to the bc plane, 910 along b and 1400 at 14° from c, with a harmonic mean of 820. Their density-of-states mass, that of one band with both spins which would hold as many carriers as all their valleys do, is 35.3 mₑ. At the edge's own wavevector, the next band of its spin lies 0.01 eV lower. Among the states within 0.1 eV of the edge, that vertical distance falls to zero. The other spin's edge lies about 3.38 eV lower.", "HSE06 puts the conduction bottom at Γ, so the electrons' masses may differ from these.", "HSE06 puts the valence top at Γ, so the holes' masses may differ from these.", "A check of the slopes at some points suggests that the interpolation makes the electrons about 13% too heavy.", "A check of the slopes at some points suggests that the interpolation makes the holes about 10% too heavy.", "The remaining notes are on the crystal's structure and ground state.", "The magnetic order is undecided, since the lowest states are too close to rank with confidence. The spins lie 7.5 Å or more apart and hardly couple, so they would be paramagnetic at all but the lowest temperatures."], "on_the_method": {"known_error": "We have no test on magnets or on bands as narrow as its electrons' and holes', whose masses depend strongly on the functional and the U, and whose real carriers often hop as small polarons."}}, "run_times": {"this_property": ["r²SCAN+U single point with band energies, 6 runs (20 atoms, 72 k-points, spin-polarised): from 62 s (bands at 10 k-points) to 6.2 min (bands at 320 k-points) on 16 vCPUs (Intel Xeon), summing to 18 min.", "BoltzTraP2, band interpolation and Boltzmann transport (20 atoms, 20 bands, 163 irreducible k-points): 14 s on 4 vCPUs (Intel Xeon).", "Together these used 4.8 vCPU-hours."]}}